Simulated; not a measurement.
{"formula": "Bi3In4S10", "space_group": "P-1", "property": "point defect", "of": {"defect": "O on S's site", "site": ["S", "2i", 0.3753, 0.3836, 0.4767]}, "method": {"name": "r²SCAN supercell at one k-point, searched from several starting structures in PBEsol, corrected for its size, and set against HSE06's band edges", "program": "VASP 6.6.1, with our DFT code for the band edges and the permittivity, and pydefect 0.10.1 for the correction", "known_error": "This sort of defect wasn't checked systematically, but donors' levels deeper than 0.1 eV were 0.4 eV from measured ones on average, and anion vacancies' 0.6 eV, and localised holes were up to 0.8 eV too deep; formation energies were 0.5 eV off for Schottky and Frenkel pairs, nearly all in halides, and a like calculation of neutral oxygen vacancies was 0.8 eV off."}, "notes": ["Charges from +2 to −2 were calculated, in a supercell of 136 atoms whose images lie 14.0 Å apart. There, at one mean-value k-point, away from Γ, VASP relaxed 20 defect structures with PBEsol, and then, with r²SCAN, the best at each charge that the defect held. A relaxation stops, often at its first step in the second functional, once it is predicted to gain under 4 meV more in the first or 8 meV in the second, and that gain is counted. One that runs out of steps may have up to 50 meV left. The size correction (after Kumagai and Oba) uses a static permittivity of 32 to 62 by axis. Of three sites it is on the one that is lowest at a charge of 0, by 0.01 and 0.07 eV in PBEsol. Its other charges were started only there, and on another site its levels may differ. Of the 40 sites that S has, only three were calculated.", "O₂ is taken as no richer than at 1000 K and 1 bar, and all else is at 0 K.", "The remaining notes are on the crystal's structure and ground state.", "Without spin–orbit coupling, the gap in r²SCAN of a compound of Pb, Bi or Po can be far wider than the real one, as it is in PbTe and Bi₂Te₃.", "With spin–orbit coupling a gap in r²SCAN is usually too narrow, so it needn't be nearer the real one than the gap without."], "caution": "The crystal's structure or ground state is in some doubt; see the notes after the results.", "values": {"host_band_gap_eV": 1.58, "stable_charges": [1, 0, -2], "further_charges_may_be_stable": true, "transition_levels": [{"charges": "+1/0", "above_valence_band_eV": 0.12, "below_conduction_band_eV": 1.46}, {"charges": "0/-2", "above_valence_band_eV": 1.41, "below_conduction_band_eV": 0.17}], "formation_energy_with_fermi_level_at_valence_band_top_eV": {"+2": 1.01, "+1": 0.56, "0": 0.68, "-2": 3.5}, "formation_energy_with_fermi_level_in_mid_gap_eV": 0.68, "growth_for_these_energies": {"favours_the_defect": "most", "chemical_potentials_from_elements_at_0_K_eV": {"O": -2.54, "S": -0.73}, "in_equilibrium_with": ["the phases into which the crystal would decompose, in its place", "solid In₂S₃ from the Materials Project", "solid In₂O₃ from the Materials Project"]}, "unpaired_electrons": {"+1": 1, "0": 0, "-2": 0}}, "structure": {"cell": {"a": 7.705, "b": 11.677, "c": 17.923, "alpha": 82.18, "beta": 89.96, "gamma": 89.96}, "sites": [["Bi", "2i", 0.0764, 0.247, 0.1163], ["Bi", "2i", 0.1242, 0.4443, 0.8117], ["Bi", "2i", 0.1271, 0.3099, 0.3659], ["Bi", "2i", 0.3276, 0.751, 0.8837], ["Bi", "2i", 0.3748, 0.5397, 0.1894], ["Bi", "2i", 0.3763, 0.6893, 0.6342], ["In", "2i", 0.1254, 0.0892, 0.7618], ["In", "2i", 0.125, 0.4026, 0.5798], ["In", "2i", 0.1248, 0.957, 0.4153], ["In", "2i", 0.1286, 0.8754, 0.0598], ["In", "2i", 0.3745, 0.0435, 0.5842], ["In", "2i", 0.375, 0.5993, 0.4199], ["In", "2i", 0.3759, 0.9161, 0.2372], ["In", "2i", 0.3786, 0.1277, 0.9457], ["S", "2i", 0.1198, 0.2622, 0.9715], ["S", "2i", 0.1198, 0.4789, 0.1022], ["S", "2i", 0.1225, 0.0453, 0.2725], ["S", "2i", 0.1244, 0.6678, 0.7405], ["S", "2i", 0.1252, 0.1859, 0.6188], ["S", "2i", 0.125, 0.6173, 0.5235], ["S", "2i", 0.1253, 0.8974, 0.5603], ["S", "2i", 0.1249, 0.9797, 0.9133], ["S", "2i", 0.1261, 0.7807, 0.1971], ["S", "2i", 0.1268, 0.543, 0.3305], ["S", "2i", 0.3686, 0.5193, 0.8976], ["S", "2i", 0.3702, 0.7327, 0.0278], ["S", "2i", 0.3723, 0.9556, 0.7275], ["S", "2i", 0.3753, 0.1028, 0.4391], ["S", "2i", 0.3747, 0.2196, 0.8069], ["S", "2i", 0.3753, 0.3836, 0.4767], ["S", "2i", 0.3765, 0.0178, 0.0863], ["S", "2i", 0.3756, 0.3215, 0.257], ["S", "2i", 0.3763, 0.4563, 0.67], ["S", "2i", 0.3756, 0.8163, 0.3804]], "relaxed_in": "r²SCAN", "starting_structure": "a calculated one from the Materials Project"}, "ground_state": {"method": "r²SCAN", "program": "our DFT code", "energy_above_hull_meV_per_atom": 9, "magnetic_order": "none"}, "notes_on_the_results": {"notes": ["Aligned by the mean electrostatic potential, HSE06's valence-band top lies 0.24 eV below r²SCAN's, and its conduction-band bottom 0.06 eV above r²SCAN's, whose gap is 1.27 eV with the supercell's settings. These values leave out spin–orbit coupling, which narrows the ground state's gap by 0.28 eV. Unless it is said below, a deep level stays put while those edges move, so its depth changes by that edge's shift.", "At the level (+1/0) the hole is localised on and around one Bi (one with 1 Bi and 3 S neighbours). Its energy is taken from the orbital that it empties, in the distorted cell with that orbital filled, since r²SCAN would spread it out, and moves with the valence-band top from r²SCAN to HSE06. In our tests holes that spread this far over their neighbours came out 0.2 to 0.3 eV too deep in a cell of the usual size. The level (0/−2) is where those two charges cross, but the charge −1 may be stable between them, since its hole might trap itself in so polar a crystal, and no distortion that would trap it was calculated. The charge of 0 may not be stable at all, since the state at a charge of −1 may lie lower.", "At a charge of 0, it has 3 In at 2.21 to 2.24 Å, where S had 3 In at 2.59 to 2.70 Å and 2 Bi at 2.97 Å (of which 2 Bi are now 3.23 to 3.31 Å away), and lies 0.4 Å off the site. At a charge of −2, it has 3 In at 2.15 to 2.21 Å, where S had 3 In at 2.59 to 2.70 Å and 2 Bi at 2.97 Å (of which 2 Bi are now 3.20 to 3.26 Å away), and lies 0.7 Å off the site. At a charge of +1 the defect has the localised hole. 20% of its orbital is on one Bi, with 33% in all on three more Bi, up to 7.6 Å away. The first Bi's 3 bonds to S, of 2.61 to 3.14 Å, shorten by 0.01 Å, and its bond to Bi, of 3.10 Å, lengthens by 0.17 Å.", "At a charge of +2 it or the atoms near it can rearrange, but the best such structure that was found misses being stable by 0.45 eV where it comes nearest: it has 1 S at 1.66 Å and 2 Bi at 2.46 Å, where S had 3 In at 2.59 to 2.70 Å and 2 Bi at 2.97 Å (of which 3 In are now 4.25 to 4.39 Å away), and lies 2.1 Å off the site.", "These energies put the crystal 9 meV per atom above its competing phases of other formulas, which is within the functional's error, so it is taken as level with them, which narrows the chemical potentials' range or fixes them.", "These further numbers aren't settled. The distortion that traps the hole costs 0.19 eV, so that its light would peak at 1.27 eV. With a calculated band mass of 1.2 free-electron masses, a hydrogen-like model would bind the hole at a charge of −1 by roughly 0.031 eV.", "At a charge of +1 the hole is no deeper than so loose a carrier can come out too deep, so it may not be localised at all. By this method, the last two electrons at a charge of −2 leave the spin as it was, and this O's bonds about as long. So they may be a pair that the perfect crystal would trap too, which wasn't calculated, and that charge may not be the defect's own. An electron that might trap itself beside it wasn't sought. Only the nearest neighbours are listed, so longer bonds may be left out.", "The remaining notes are on the crystal's structure and ground state.", "The crystal's relaxation began in space group P1 with 68 atoms in the primitive cell, and ended within 0.03 Å of the higher symmetry of space group P-1.", "The ground state's band edges weren't searched for again with spin–orbit coupling, so its gap with that may be too wide."]}, "run_times": {"this_property": ["Our DFT code, r²SCAN single point, 2 runs (68 atoms): 26 s (8 k-points) and 80 s (30 k-points) on 16 vCPUs (Intel Xeon).", "Our DFT code, HSE06 single point with band energies (68 atoms, 4 k-points, bands at 3 k-points): 3.8 h on 32 vCPUs (Intel Xeon).", "Our DFT code, r²SCAN single point with band energies (68 atoms, 18 k-points, bands at 4 k-points): 94 s on 16 vCPUs (Intel Xeon).", "Our DFT code, r²SCAN DFPT Γ-point phonons, permittivity and Born charges with their ground state (68 atoms, 12 k-points, further k-points of its own for the field's response): 79 min on 16 vCPUs (Intel Xeon).", "pydefect, finite-size charge corrections, 29 runs: 2 to 5 s each on 4 vCPUs, summing to 67 s.", "Its runs, timed or not, include those on the perfect crystal, and any on an element, but not those behind its hull of competing phases."]}}